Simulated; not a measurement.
{"formula": "MgRu2O6", "space_group": "P4_2/mnm", "property": "phonon spectrum", "method": {"name": "harmonic phonons by finite displacements in r²SCAN", "program": "The DFT code for the forces and phonopy 4.13 for the interpolation, with our own scripts for the force constants and sums", "known_error": "In our tests of r²SCAN on magnetic insulators, mostly with a U, the highest optical frequency at Γ, without any longitudinal shift, was typically 1% from the measured one and at worst 35% (17 crystals), and the entropy, which lacks the spins' part, up to 22% too low (4)."}, "notes": ["The force constants are from frozen waves at 8 distinct wavevectors, on a superlattice that is at least 13 Å across.", "The sums over the modes are given whether or not the crystal survives to each temperature, and leave out anharmonicity, thermal expansion and the spins' part.", "An instability between the calculated wavevectors could be missed, as could a weak one to a uniform strain.", "The Debye temperature is that of a Debye spectrum with the same mean frequency, and can lie far from the usual one, which rests on the sound waves.", "The dispersion's lines are in the reciprocal axes of the conventional cell, and run from Γ up to the wave that doubles the primitive cell. A point with * is interpolated, which is least sure for the lowest branches, and can make a real mode imaginary. Without the LO–TO splitting, its longitudinal modes may be too low at ζ = 0, and any interpolated point is less sure.", "The remaining notes are on the crystal's structure and ground state.", "r²SCAN can choose the wrong magnetic order, or give one to a crystal that really has none."], "caution": "Some of these results are doubtful; see the notes after them.", "values": {"has_imaginary_modes": false, "highest_frequency_cm-1": 768, "optical_frequencies_at_gamma_cm-1": [112, 112, 120, 191, 192, 192, 204, 269, 270, 270, 279, 279, 300, 310, 310, 330, 330, 331, 331, 334, 351, 352, 352, 364, 389, 411, 421, 426, 426, 453, 462, 462, 465, 465, 510, 512, 513, 526, 526, 535, 591, 591, 599, 599, 609, 645, 666, 673, 676, 746, 767], "frequencies_at_zone_boundary_cm-1": {"Z": [69, 69, 78, 78, 152, 152, 155, 155, 217, 217, 229, 229, 278, 278, 293, 293, 319, 319, 319, 319, 322, 322, 330, 330, 351, 351, 404, 404, 416, 416, 430, 430, 453, 453, 486, 486, 502, 502, 523, 523, 526, 526, 579, 579, 604, 604, 606, 606, 659, 659, 671, 671, 761, 761], "M": [104, 104, 136, 136, 150, 150, 158, 158, 196, 196, 252, 252, 278, 278, 292, 292, 309, 309, 309, 309, 320, 320, 332, 332, 375, 375, 382, 382, 406, 406, 430, 430, 478, 478, 483, 483, 490, 490, 499, 499, 528, 528, 543, 543, 596, 596, 605, 605, 643, 643, 729, 729, 745, 745], "A": [116, 116, 123, 123, 166, 166, 186, 186, 195, 195, 262, 262, 274, 274, 277, 277, 288, 288, 289, 289, 310, 310, 319, 319, 374, 374, 396, 396, 420, 420, 450, 450, 452, 452, 488, 488, 501, 501, 515, 515, 529, 529, 542, 542, 586, 586, 606, 606, 642, 642, 730, 730, 744, 744], "R": [125, 125, 161, 161, 173, 173, 187, 187, 229, 229, 232, 232, 244, 244, 288, 288, 290, 290, 310, 310, 311, 311, 322, 322, 380, 380, 388, 388, 417, 417, 425, 425, 440, 440, 469, 469, 500, 500, 524, 524, 544, 544, 584, 584, 619, 619, 634, 634, 644, 644, 712, 712, 729, 729], "X": [126, 126, 164, 164, 169, 169, 178, 178, 204, 204, 240, 240, 255, 255, 282, 282, 289, 289, 314, 314, 326, 326, 349, 349, 376, 376, 392, 392, 401, 401, 407, 407, 462, 462, 479, 479, 486, 486, 498, 498, 544, 544, 589, 589, 622, 622, 631, 631, 647, 647, 704, 704, 738, 738]}, "dispersion_cm-1": {"(ζ, 0, 0)": {"ζ = 0": [0, 0, 0, 112, 112, 120, 191, 192, 192, 204, 269, 270, 270, 279, 279, 300, 310, 310, 330, 330, 331, 331, 334, 351, 353, 353, 364, 389, 411, 421, 426, 426, 453, 462, 462, 465, 465, 510, 512, 513, 526, 526, 535, 591, 591, 599, 599, 609, 645, 666, 673, 676, 746, 767], "ζ = 1/4*": [70, 107, 116, 130, 139, 153, 179, 180, 199, 210, 244, 255, 259, 270, 290, 297, 299, 310, 317, 320, 324, 328, 347, 352, 358, 374, 390, 391, 401, 415, 415, 416, 457, 458, 463, 483, 486, 491, 492, 505, 539, 554, 561, 561, 601, 615, 632, 654, 657, 659, 659, 672, 736, 762], "ζ = 1/2": [126, 126, 164, 164, 169, 169, 178, 178, 204, 204, 240, 240, 255, 255, 282, 282, 289, 289, 314, 314, 326, 326, 349, 349, 376, 376, 392, 392, 401, 401, 407, 407, 462, 462, 479, 479, 486, 486, 498, 498, 544, 544, 589, 589, 622, 622, 631, 631, 647, 647, 704, 704, 738, 738]}, "(ζ, ζ, 0)": {"ζ = 0": [0, 0, 0, 112, 112, 120, 191, 192, 192, 204, 269, 270, 270, 279, 279, 300, 310, 310, 330, 330, 331, 331, 334, 351, 353, 353, 364, 389, 411, 421, 426, 426, 453, 462, 462, 465, 465, 510, 512, 513, 526, 526, 535, 591, 591, 599, 599, 609, 645, 666, 673, 676, 746, 767], "ζ = 1/4": [67, 96, 124, 154, 156, 173, 181, 189, 194, 212, 213, 251, 262, 263, 289, 293, 298, 307, 314, 321, 321, 332, 347, 350, 352, 372, 395, 396, 403, 406, 412, 432, 457, 458, 470, 478, 478, 488, 508, 517, 535, 538, 543, 586, 593, 601, 622, 642, 647, 665, 687, 721, 733, 755], "ζ = 1/2": [104, 104, 136, 136, 150, 150, 158, 158, 196, 196, 252, 252, 278, 278, 292, 292, 309, 309, 309, 309, 320, 320, 332, 332, 375, 375, 382, 382, 406, 406, 430, 430, 478, 478, 483, 483, 490, 490, 499, 499, 528, 528, 543, 543, 596, 596, 605, 605, 643, 643, 729, 729, 745, 745]}, "(0, 0, ζ)": {"ζ = 0": [0, 0, 0, 112, 112, 120, 191, 192, 192, 204, 269, 270, 270, 279, 279, 300, 310, 310, 330, 330, 331, 331, 334, 351, 353, 353, 364, 389, 411, 421, 426, 426, 453, 462, 462, 465, 465, 510, 512, 513, 526, 526, 535, 591, 591, 599, 599, 609, 645, 666, 673, 676, 746, 767], "ζ = 1/4*": [38, 38, 83, 101, 101, 131, 180, 196, 201, 201, 251, 251, 261, 289, 289, 306, 313, 313, 317, 328, 328, 330, 330, 330, 351, 351, 382, 406, 413, 420, 428, 428, 455, 455, 478, 478, 495, 504, 511, 519, 526, 526, 552, 585, 585, 602, 602, 614, 648, 667, 673, 674, 750, 768], "ζ = 1/2": [69, 69, 78, 78, 152, 152, 155, 155, 217, 217, 229, 229, 278, 278, 293, 293, 319, 319, 319, 319, 322, 322, 330, 330, 351, 351, 404, 404, 416, 416, 430, 430, 453, 453, 486, 486, 502, 502, 523, 523, 526, 526, 579, 579, 604, 604, 606, 606, 659, 659, 671, 671, 761, 761]}}, "density_of_states": {"bin_width_cm-1": 40, "percent_of_modes": [0, 1, 3, 5, 8, 4, 6, 12, 7, 6, 8, 6, 8, 6, 4, 6, 5, 2, 4, 0]}, "mean_frequency_cm-1": 400, "mean_frequency_by_element_cm-1": {"Mg": 319, "Ru": 259, "O": 461}, "debye_temperature_of_the_mean_frequency_K": 768, "widest_gap_cm-1": 0, "zero_point_energy_meV_per_atom": 74.5, "vibrational_free_energy_meV_per_atom": {"50 K": 74, "100 K": 74, "200 K": 68, "298 K": 55, "600 K": -18, "1000 K": -169}, "vibrational_entropy_J_per_K_mol_atoms": {"50 K": 0.5, "100 K": 2.6, "200 K": 9.0, "298 K": 15.4, "600 K": 30.0, "1000 K": 42.0}, "isochoric_heat_capacity_J_per_K_mol_atoms": {"50 K": 1.3, "100 K": 5.5, "200 K": 13.5, "298 K": 18.1, "600 K": 22.8, "1000 K": 24.1}, "isochoric_specific_heat_at_298_K_J_per_g_K": 0.506, "mean_on_site_force_constant_N_per_m": {"Mg": 158, "Ru": 517, "O": 226}, "rms_displacement_along_one_axis_at_298_K_Å": {"Mg": 0.07, "Ru": 0.052, "O": 0.072}, "rms_displacement_along_one_axis_at_0_K_Å": {"Mg": 0.049, "Ru": 0.029, "O": 0.053}, "rms_displacement_by_axis_at_298_K_Å": {"Mg": {"c": 0.061, "perpendicular to c": 0.075}, "Ru": {"c": 0.047, "perpendicular to c": 0.054}, "O": {"c": 0.065, "perpendicular to c": 0.075}}}, "structure": {"cell": {"a": 4.603, "c": 9.024}, "sites": [["Mg", "2a", 0, 0, 0], ["Ru", "4e", 0, 0, 0.3291], ["O", "4f", 0.3176, 0.3176, 0], ["O", "8j", 0.2986, 0.2986, 0.3253]], "relaxed_in": "r²SCAN", "starting_structure": "a calculated one from the Open Quantum Materials Database"}, "ground_state": {"method": "r²SCAN", "program": "dft", "energy_above_hull_meV_per_atom": 0, "magnetic_order": "antiferromagnetic"}, "notes_on_the_results": {"notes": ["With so small a gap the electrons are smeared by 0.15 eV, as a metal's are, which can put some of them across it.", "The band gap in r²SCAN is too small for Born charges, so the LO–TO splitting is left out near Γ, and the top of each band of modes may be too low. So may the highest frequency, and any gap between the bands may be too wide or not be real.", "The zone's boundary is listed only where a wave doubles the cell. The softest mode there has 67% of its kinetic energy on Ru and 26% on O, and moves the atoms mostly perpendicular to c.", "The spectrum has no gap wider than 6 cm⁻¹.", "The forces are those of its calculated antiferromagnetic order at 0 K.", "The remaining notes are on the crystal's structure and ground state.", "Without a U, the gap in r²SCAN of a compound with moments on an open d shell can be several times too narrow.", "The ground state leaves out spin–orbit coupling, which is strong on Ru, and can change or remove the moments, and with them the order and any gap."]}, "run_times": {"this_property": ["r²SCAN single point, 60 runs (spin-polarised): from 23 s (18 atoms, 512 k-points) to 19 min (72 atoms, 128 k-points) on 16 vCPUs, summing to 5.4 h.", "phonopy, phonon spectrum and thermal properties from given force constants (18 atoms): 2 s on 4 vCPUs (AMD EPYC).", "phonopy, phonon density of states from given force constants (18 atoms): 1 s on 4 vCPUs (AMD EPYC).", "phonopy, phonon dispersion from given force constants (18 atoms): 1 s on 4 vCPUs (AMD EPYC).", "Together these used 86 vCPU-hours."]}}